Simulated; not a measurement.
{"formula": "EuO(OH)", "space_group": "P2_1/m", "property": "relaxed structure and formation energy", "method": {"name": "r²SCAN", "program": "dft", "known_error": "On oxides and halides in our tests, it missed measured formation enthalpies by 0.07 eV per atom and volumes by 1% on average. Its competing phases and elements may have used any of our builds. Put on one zero, their energies agreed within 0.13 meV per atom in nine of ten, but about one magnetic run in fifty ended in another state."}, "notes": ["A learned potential took the relaxation's first steps, and DFT finished it. No distortion of lower symmetry was looked for, except any that an order of spins or orbitals brings, so the crystal may be unstable against one.", "The hull is built from a list of measured and predicted phases of these elements, in the same method. Most of those were relaxed by a learned potential and then loosely by DFT, which in a few left the potential's cell as it was.", "The formation energy leaves out zero-point energy, which matters with so much hydrogen.", "A label such as O1 counts that element's sites, in the structure's order.", "The formation energy is relative to distorted bcc Eu (antiferromagnetic in r²SCAN), O₂ molecules and H₂ molecules.", "r²SCAN puts Eu's filled 4f levels too high, which narrows the gap of a compound of divalent Eu or closes it, and its volume can be 5% too small. It also binds trivalent Eu too weakly, by about 0.6 eV for each Eu atom beyond its usual error, in our test against measurement.", "Beside the open 4f shell of trivalent Ce, Eu or Yb, the gap in r²SCAN usually opens at the 4f levels, and was 4 to 8 times too narrow in our tests on five oxides.", "r²SCAN can choose the wrong magnetic order, or give one to a crystal that really has none."], "caution": "Some of these results are doubtful; see the notes after them.", "structure": {"cell": {"a": 4.361, "b": 3.742, "c": 6.097, "beta": 108.06}, "sites": [["Eu", "2e", 0.1732, 0.25, 0.3091], ["O", "2e", 0.7375, 0.25, 0.4531], ["O", "2e", 0.747, 0.25, 0.9372], ["H", "2e", 0.5206, 0.25, 0.9222]], "relaxed_in": "r²SCAN", "before_relaxation": {"source": "a calculated one, made by putting other elements into a structure from the Materials Project or the Crystallography Open Database and relaxing it with the learned potential PET-OMat", "space_group": "P2_1/m", "cell": {"a": 4.356, "b": 3.796, "c": 6.218, "beta": 107.6}, "sites": [["Eu", "2e", 0.1736, 0.25, 0.3077], ["O", "2e", 0.7375, 0.25, 0.4549], ["O", "2e", 0.7465, 0.25, 0.9361], ["H", "2e", 0.5187, 0.25, 0.9256]]}}, "values": {"formation_energy_eV_per_atom": -2.402, "energy_above_hull_meV_per_atom": 0, "cohesive_energy_eV_per_atom": 4.95, "band_gap_eV": 0.25, "gap_is_direct": true, "least_direct_gap_eV": 0.25, "density_g_per_cm3": 6.49, "volume_Å3_per_atom": 11.83, "magnetic_order": "ferromagnetic", "kind_of_order_is_decided_in_this_method": false, "net_moment_μB_per_formula_unit": 6.0, "dimensions_of_bonding": 3, "is_polar": false, "nearest_neighbours_Å": {"O–H": 0.96, "Eu–O": 2.32}, "neighbours": {"Eu": "7 O at 2.32 to 2.49 Å", "O1": "4 Eu (2 at 2.32, 1 at 2.33 and 1 at 2.34 Å)", "O2": "1 H at 0.96 Å and 3 Eu (1 at 2.45 and 2 at 2.49 Å)", "H": "1 O at 0.96 Å, facing 2 O at 2.49 Å (O–H···O 123°)"}, "shortest_distances_of_other_pairs_Å": {"Eu–Eu": 3.6}, "lowest_mixture_of_other_formulas": [{"formula": "Eu(OH)3", "space_group": "P6_3/m", "share_of_atoms": 0.583, "formation_energy_eV_per_atom": -1.83, "structure_is_from": "the Materials Project"}, {"formula": "Eu2O3", "space_group": "Ia-3", "share_of_atoms": 0.417, "formation_energy_eV_per_atom": -3.137}], "energy_above_that_mixture_meV_per_atom": -27}, "notes_on_the_results": {"notes": ["Another state ties with parallel spins, which are shown by convention.", "Through its 7 O, Eu shares edges with 8 Eu, and corners with 2 Eu.", "Another structure of this formula, one built by analogy with a form of NdO₂H, in space group P2_1, is level with the crystal, and has nearly the same volume.", "The relaxed crystal is itself among the listed phases, one built by analogy with a form of SmO₂H.", "Its Eu has a moment of about 6 μB, which marks it as trivalent, or nearly so. The real trivalent ion has no moment in its ground state, since its orbital moment, which is left out here, cancels its spin. r²SCAN also puts its one empty majority-spin 4f level at or just above the Fermi level, which closes any real gap or makes it far too narrow.", "The magnetic order is undecided, since the lowest states are too close to rank with confidence.", "The gap depends on the order: in r²SCAN and on the same k-points, another state, with opposed spins and no net moment, has a gap that is 0.09 eV wider.", "The band gap is direct, at the zone-boundary point k = (0, 0, 0.5). Both edges of the gap belong to the majority spin. Here k is in the reciprocal axes of the conventional cell."]}, "run_times": {"relaxation_and_ground_state": ["r²SCAN single point, 13 runs (spin-polarised): from 11 s (8 atoms, 120 k-points, light settings) to 27 s (8 atoms, 400 k-points) on 4 vCPUs (Intel Xeon), summing to 3.6 min.", "r²SCAN single point, 7 runs (spin-polarised): from 6 s (16 atoms, 60 k-points, light settings) to 17 s (16 atoms, 210 k-points) on 16 vCPUs, summing to 74 s.", "r²SCAN relaxation (8 atoms, 210 k-points, spin-polarised, 6 steps): 8 s on 16 vCPUs (AMD EPYC).", "r²SCAN single point with band energies, 3 runs (8 atoms, 420 k-points, spin-polarised): from 8 s (bands at 44 k-points) to 14 s (bands at 378 k-points) on 16 vCPUs, summing to 30 s.", "Together these used 44 vCPU-minutes."]}}